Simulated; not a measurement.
{"formula": "LaTiAs", "space_group": "P4/nmm", "property": "orbital make-up of the electronic states", "method": {"name": "r²SCAN, with Löwdin's projections of the states", "program": "our DFT code", "known_error": "In our tests on 61 crystals, our DFT code and VASP agreed within 0.05 eV on a centre and 1 point on a share nine times in ten, but another choice of orbitals often changes a share by 10 to 60% of itself, and typically moves a centre by 0.1 eV, or by 0.3 for an early metal's d and 0.7 for a metal's p."}, "notes": ["Our DFT code projects the states on free atoms' orbitals, made orthogonal by Löwdin's method, and our own script averages over energy, so counts and shares are approximate.", "A shell's centre is the mean energy of the middle 80% of its filled states, over all its element's atoms, and its marks are the means around their 10% and 90% points. Its count includes its share of the bonds, so a formally empty shell has one too.", "Energies are from the Fermi level, and states are counted down to −12 eV, or −17 for La 5d, Ti 3d, As 4s and As 4p. A shell may have gaps between its marks, so its centre is a mean and needn't be a level. Weight in a distant band can pull a mark far out, and the centre too.", "Densities of states are of both spins, and are converged to about 5%, except beside narrow peaks and in dips. Those at the Fermi level are averaged over about 0.1 eV, so beside a steep edge they take in its tail.", "The rest of the states lies in shells that aren't named, such as most elements' outer s, or in no orbital, as between the atoms. Most metals' empty p shells aren't projected on, so their neighbours' counts and shares take in part of that weight.", "The d shell of La is wide enough to take in part of the neighbours' states, so its weight in the filled states and at the Fermi level can be too high.", "The f shell of La is empty in the free atom, so its count is mixed in from other states, and its weight in the filled states and at the Fermi level depends much on the projection.", "The remaining notes are on the crystal's structure and ground state.", "r²SCAN can give a metal moments that are too large, or that the real one lacks, and can choose the wrong order."], "structure": {"origin_choice": 2, "cell": {"a": 4.062, "c": 8.369}, "sites": [["La", "2c", 0.25, 0.25, 0.349], ["Ti", "2a", 0.75, 0.25, 0], ["As", "2c", 0.25, 0.25, 0.788]], "relaxed_in": "r²SCAN", "starting_structure": "a calculated one from the Alexandria database"}, "values": {"filled_shells": {"La 5d": {"electrons_per_atom": 2.3, "centre_eV": -1.93, "lower_mark_eV": null, "upper_mark_eV": -0.3}, "La 4f": {"electrons_per_atom": 0.2, "centre_eV": -1.57, "lower_mark_eV": -4.6, "upper_mark_eV": -0.2}, "Ti 3d": {"electrons_per_atom": 2.9, "centre_eV": -1.2, "lower_mark_eV": -4.0, "upper_mark_eV": -0.2}, "As 4s": {"electrons_per_atom": 1.5, "centre_eV": -11.18, "lower_mark_eV": -11.5, "upper_mark_eV": -10.4}, "As 4p": {"electrons_per_atom": 3.8, "centre_eV": -3.35, "lower_mark_eV": -4.4, "upper_mark_eV": -2.3}}, "states_at_the_fermi_level_per_eV_per_atom": 0.48, "mean_states_per_eV_per_atom_in_ranges_from_the_fermi_level": {"−1.5 to 0 eV": 0.89, "−0.3 to 0 eV": 1.0, "0 to 0.3 eV": 0.33, "0 to 1.5 eV": 0.81}, "shares_at_the_fermi_level_percent": {"Ti 3d": 65, "La 5d": 20, "As 4p": 4, "La 4f": 3, "the rest": 7}, "states_at_the_fermi_level_per_eV_per_atom_of_its_element": {"La 5d": 0.29, "La 4f": 0.051, "Ti 3d": 0.95, "As 4s": 0.004, "As 4p": 0.059}}, "ground_state": {"method": "r²SCAN", "program": "our DFT code", "energy_above_hull_meV_per_atom": 140, "magnetic_order": "antiferromagnetic"}, "notes_on_the_results": {"notes": ["Part of La 5d lies far down, among the s bands, which pull its lower mark down to −6.6 eV, so that isn't given as a value.", "Within 1.5 eV of the Fermi level the density of states, per eV and atom and averaged over about 0.1 eV, is highest (1.70) at −0.85 eV. It stays above half of that from −1.03 to −0.12 eV. Within 1.5 eV of the Fermi level it is lowest (0.008) at the lower end of that range."]}, "run_times": {"this_property": ["Our DFT code, r²SCAN single point with density of states, 2 runs (6 atoms, 405 k-points, 2,048-point k-mesh for the density of states, spin-polarised): 84 to 87 s each on 16 vCPUs (Intel Xeon)."]}}